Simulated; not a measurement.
{"material": "WGe₂ on ZnS(110)", "family": "semiconductors under one contact", "design": {"semiconductor": "ZnS", "face": "(110)", "contact": "WGe2"}, "name": "WGe₂ on ZnS(110)", "semiconductor": "ZnS", "semiconductor_face": "(110)", "contact": "WGe2", "contact_structure": "MoSi₂ type", "contact_space_group": "I4/mmm", "spin": "none, so any magnetic order is left out", "terminating_element": null, "segregated_element": null, "method": "Periodic cells of alternating semiconductor and contact, each with two interfaces and its own orientation of the contact, which takes the strain. The learned potential PET-MAD chose each cell's endings and arrangement. Our DFT code then relaxed all but the semiconductor's middle in r²SCAN (PAW, 480 eV). A barrier joins r²SCAN's Fermi level to the bulk's HSE06 band edges through the electrostatic potential in that middle, with spin–orbit coupling in the valence edge. It and the interface energy are means of the cell's two interfaces. The interface energy is against the bulk semiconductor and the strained contact, whose strain energy is the learned potential's, at the chemical potentials given, which are in the middle of any range that is left free, and against the pure element for any added atoms. That with no reservoir has each cell at the potentials that favour it least, of those that the two crystals allow. A relaxation has settled once its forces are under 0.12 eV/Å and the next step promises under 0.03 eV, or once they are under 0.35 eV/Å and two steps have gained under 0.03 eV.", "check_against_measurements": {"summary": "The calculated electron barriers were compared with 84 published values, for cleanly laid metals and a few silicides on 16 semiconductors, and their difference between two semiconductors under one contact was 0.42 eV off (root mean square), or 0.38 eV without two partly finished cases. Diamond, SiC, GaN and ZnO were then set aside, as their barriers had been 0.6 to 1.2 eV off in separate checks of changing the contact, and on the other eleven it was 0.30 eV off, against 0.58 eV for predicting none, with barriers that were 0.16 eV too low on average, and nearly 0.4 eV on ZnS, ZnTe and CdTe. The difference between two contacts on one III–V crystal was worse than predicting none, and so was that between two nitrides or other such compounds on Si or Ge. On Ge, counting a later comparison, six of the seven contacts that were calculated under 0.35 eV measure 0.49 to 0.60. The ordered alloys, InAs, GaSb, AlSb, AlP, BP, BAs, BeTe, CdSe, the polar faces of CdS, compound contacts on any of these but Si and Ge, hole barriers, interface energies and the effect of changing the face are unchecked.", "properties": {"electron barrier": {"bar": "missed, with an error in a change of 0.42 eV, against a bar of 0.40 and 1.50 for predicting no change, once two partly finished cases are counted", "least_change_taken_as_resolved": "0.45 eV"}}, "failed": {"a barrier's change between two contacts on one III–V crystal": "an error in a change of 0.22 eV, against a bar of 0.40 and 0.17 for predicting no change", "a barrier's change between two nitrides or other such compounds on Si or Ge": "an error in a change of 0.36 eV, against a bar of 0.40 and 0.26 for predicting no change"}}, "notes": ["every interface is clean and at 0 K; the search lets the outer 3 to 4 Å of each crystal mix, which for a reactive metal can take up most or all of the contact, as that may be only 11 Å thick", "the search is short and can miss the lowest arrangement, and the barriers have no image lowering or band bending", "the k-mesh is shifted to leave out the zone's centre, so states at a band's very edge aren't sampled; a negative barrier means that the Fermi level lies in the band, and its size is rough", "VASP supplied the band edges' small steps from the k-mesh to the true extrema, and the spin–orbit shift"], "electron_barrier_eV": 1.4, "hole_barrier_eV": 1.96, "hse06_band_gap_eV": 3.36, "interface_energy_J_per_m2": 1.26, "interface_energy_with_no_reservoir_J_per_m2": 1.41, "values_are": "means over the cells", "cells_without_a_result": 0, "barrier_standard_error_eV": 0.11, "barrier_standard_error_is": "from these cells' scatter", "chemical_potentials_against_the_elements_eV": {"Zn": -0.98, "S": -0.98, "W": 0.13, "Ge": 0.13}, "cells": [{"contact_face": "(101)", "contact_strains_percent": [5.7, -0.7], "area_angstrom2": 61.6, "formula": "Ge41S39W16Zn37", "electron_barrier_eV": 1.26, "hole_barrier_eV": 2.1, "interface_energy_J_per_m2": 1.13, "k_mesh": [4, 4, 1], "largest_force_eV_per_angstrom": 0.072, "relaxation_settled": true, "thickest_mixed_layer_angstrom": 0.5, "contact_atoms": 57, "contact_atoms_over_3.6_angstrom_from_the_semiconductors": 40, "structure_from_the_learned_potential": {"lattice_angstrom": [[3.81, 5.388, 0.0], [-7.62, 5.388, 0.0], [-2.079, 3.477, 40.41]], "species": ["Ge", "Ge", "Ge", "Ge", "W", "W", "W", "W", "Ge", "Ge", "Ge", "Ge", "Ge", "Ge", "Ge", "Zn", "Ge", "Ge", "S", "S", "Ge", "S", "S", "Zn", "Zn", "S", "Zn", "Zn", "Zn", "Zn", "S", "S", "S", "S", "S", "S", "Zn", "Zn", "Zn", "S", "S", "S", "Zn", "Zn", "Zn", "S", "S", "S", "Zn", "Zn", "Zn", "S", "S", "S", "Zn", "Zn", "Zn", "S", "S", "S", "Zn", "Zn", "Zn", "S", "S", "S", "Zn", "Zn", "Zn", "S", "S", "S", "Zn", "Zn", "Zn", "S", "S", "S", "Zn", "Zn", "Zn", "Zn", "Zn", "Zn", "S", "S", "S", "Zn", "S", "S", "Zn", "S", "Zn", "Ge", "Ge", "S", "Ge", "Ge", "Ge", "Ge", "Ge", "W", "W", "W", "W", "Ge", "Ge", "Ge", "Ge", "Ge", "Ge", "Ge", "Ge", "W", "W", "W", "W", "Ge", "Ge", "Ge", "Ge", "Ge", "Ge", "Ge", "Ge", "W", "W", "W", "W", "Ge", "Ge", "Ge", "Ge"], "cartesian_positions_angstrom": [[-3.553, 6.412, -16.671], [1.19, 5.129, -16.562], [-1.714, 9.072, -16.542], [-0.788, 2.357, -16.5], [0.464, 7.624, -15.756], [-4.232, 8.812, -15.73], [-6.082, 6.179, -15.708], [-1.423, 4.932, -15.724], [0.988, 3.2, -14.704], [-3.805, 4.609, -14.662], [-1.847, 7.246, -14.3], [3.512, 5.372, -14.132], [-4.604, 7.034, -13.739], [1.442, 6.582, -13.598], [-0.31, 4.861, -13.402], [-1.876, 7.988, -11.813], [-5.605, 8.018, -11.605], [-2.013, 2.47, -11.516], [-3.778, 9.463, -11.493], [-3.758, 3.963, -11.497], [-0.09, 3.888, -11.241], [-1.924, 6.794, -9.662], [-5.627, 6.701, -9.603], [-3.701, 5.302, -9.597], [-3.802, 10.755, -9.582], [1.848, 6.682, -9.468], [-0.101, 5.38, -9.418], [-1.913, 8.077, -7.702], [-5.694, 8.094, -7.646], [-1.912, 2.719, -7.576], [-3.803, 9.456, -7.651], [-3.813, 4.046, -7.641], [0.003, 4.029, -7.536], [-1.911, 6.759, -5.761], [-5.708, 6.74, -5.748], [-1.903, 1.338, -5.713], [-3.803, 5.386, -5.713], [-7.611, 5.385, -5.707], [-0.012, 5.409, -5.666], [-3.81, 4.041, -3.81], [-3.81, 9.429, -3.81], [0.0, 4.041, -3.81], [-1.905, 8.082, -3.81], [-5.715, 8.082, -3.81], [-1.905, 2.694, -3.81], [-1.905, 6.735, -1.905], [-5.715, 6.735, -1.905], [-1.905, 1.347, -1.905], [-3.81, 5.388, -1.905], [-3.81, 10.776, -1.905], [0.0, 5.388, -1.905], [-3.81, 4.041, 0.0], [-3.81, 9.429, 0.0], [0.0, 4.041, 0.0], [-1.905, 8.082, 0.0], [-5.715, 8.082, 0.0], [-1.905, 2.694, 0.0], [-1.905, 6.735, 1.905], [-5.715, 6.735, 1.905], [-1.905, 1.347, 1.905], [-3.81, 5.388, 1.905], [-7.62, 5.388, 1.905], [0.0, 5.388, 1.905], [-3.81, 4.041, 3.81], [-3.81, 9.429, 3.81], [0.0, 4.041, 3.81], [-1.905, 8.082, 3.81], [-5.715, 8.082, 3.81], [-1.905, 2.694, 3.81], [-1.895, 6.728, 5.7], [-5.714, 6.741, 5.732], [-1.918, 1.338, 5.717], [-3.806, 5.393, 5.704], [-7.623, 5.394, 5.708], [-0.002, 5.362, 5.729], [-0.026, 4.013, 7.657], [-3.798, 9.436, 7.627], [-3.799, 4.062, 7.627], [-1.89, 8.103, 7.563], [-5.712, 8.093, 7.629], [-1.926, 2.662, 7.63], [-3.751, 5.454, 9.501], [-3.783, 10.789, 9.518], [-0.084, 5.332, 9.589], [1.873, 6.622, 9.495], [-1.891, 6.802, 9.483], [-5.688, 6.756, 9.574], [1.894, 2.902, 11.287], [-3.683, 3.963, 11.306], [-0.14, 3.972, 11.51], [-1.861, 8.143, 11.407], [-3.752, 9.532, 11.49], [-1.919, 2.393, 11.476], [-1.396, 6.541, 13.161], [-3.009, 4.673, 13.452], [1.809, 2.847, 13.752], [3.081, 4.964, 13.784], [1.342, 6.912, 13.764], [-0.153, 3.988, 14.264], [-5.074, 5.407, 14.377], [-2.693, 7.8, 14.741], [-2.179, 3.371, 15.623], [-0.323, 6.104, 15.651], [-3.114, 10.076, 15.83], [-5.014, 7.458, 15.882], [-0.036, 1.814, 16.443], [-2.862, 5.828, 16.56], [-0.894, 8.612, 16.542], [1.899, 4.582, 16.558], [-5.494, 5.73, 17.753], [-0.7, 4.347, 17.604], [-3.542, 8.406, 17.782], [1.202, 7.047, 17.59], [-3.238, 4.129, 18.676], [1.488, 2.816, 18.682], [-1.328, 6.825, 18.684], [3.391, 5.51, 18.681], [-1.028, 2.57, 19.677], [-3.833, 6.574, 19.744], [0.871, 5.264, 19.687], [-1.927, 9.273, 19.752], [-6.571, 6.49, 20.688], [-1.766, 5.112, 20.701], [-4.654, 9.178, 20.674], [0.142, 7.799, 20.693], [-4.284, 4.873, 21.742], [0.439, 3.551, 21.695], [-2.391, 7.575, 21.76], [2.355, 6.238, 21.696], [-2.084, 3.313, 22.763], [-4.93, 7.362, 22.698], [-0.196, 6.0, 22.74], [-3.034, 10.062, 22.733]]}, "structure_relaxed_in_r2scan": {"lattice_angstrom": [[3.81, 5.388, 0.0], [-7.62, 5.388, 0.0], [-1.96, 3.303, 40.493]], "species": ["Ge", "Ge", "Ge", "Ge", "W", "W", "W", "W", "Ge", "Ge", "Ge", "Ge", "Ge", "Ge", "Ge", "Zn", "Ge", "Ge", "S", "S", "Ge", "S", "S", "Zn", "Zn", "S", "Zn", "Zn", "Zn", "Zn", "S", "S", "S", "S", "S", "S", "Zn", "Zn", "Zn", "S", "S", "S", "Zn", "Zn", "Zn", "S", "S", "S", "Zn", "Zn", "Zn", "S", "S", "S", "Zn", "Zn", "Zn", "S", "S", "S", "Zn", "Zn", "Zn", "S", "S", "S", "Zn", "Zn", "Zn", "S", "S", "S", "Zn", "Zn", "Zn", "S", "S", "S", "Zn", "Zn", "Zn", "Zn", "Zn", "Zn", "S", "S", "S", "Zn", "S", "S", "Zn", "S", "Zn", "Ge", "Ge", "S", "Ge", "Ge", "Ge", "Ge", "Ge", "W", "W", "W", "W", "Ge", "Ge", "Ge", "Ge", "Ge", "Ge", "Ge", "Ge", "W", "W", "W", "W", "Ge", "Ge", "Ge", "Ge", "Ge", "Ge", "Ge", "Ge", "W", "W", "W", "W", "Ge", "Ge", "Ge", "Ge"], "cartesian_positions_angstrom": [[-3.644, 6.557, -16.733], [1.102, 5.238, -16.62], [-1.789, 9.226, -16.572], [-0.862, 2.527, -16.514], [0.359, 7.783, -15.778], [-4.343, 8.986, -15.887], [-6.228, 6.341, -15.873], [-1.478, 5.063, -15.8], [1.096, 3.17, -14.619], [-3.764, 4.722, -14.662], [-1.563, 7.094, -14.092], [3.386, 5.558, -14.298], [-4.409, 7.095, -13.906], [1.337, 6.68, -13.603], [-0.265, 4.803, -13.443], [-1.84, 7.986, -11.711], [-5.54, 7.933, -11.696], [-2.006, 2.471, -11.496], [-3.769, 9.42, -11.478], [-3.724, 3.972, -11.438], [-0.024, 3.816, -11.271], [-1.899, 6.755, -9.618], [-5.636, 6.67, -9.587], [-3.711, 5.304, -9.547], [-3.785, 10.71, -9.579], [1.859, 6.648, -9.464], [-0.082, 5.326, -9.435], [-1.901, 8.062, -7.69], [-5.688, 8.062, -7.661], [-1.902, 2.687, -7.586], [-3.798, 9.431, -7.633], [-3.799, 4.021, -7.609], [0.01, 3.996, -7.534], [-1.905, 6.747, -5.739], [-5.703, 6.732, -5.733], [-1.9, 1.326, -5.7], [-3.799, 5.384, -5.717], [-7.606, 5.379, -5.718], [-0.008, 5.397, -5.687], [-3.81, 4.041, -3.81], [-3.81, 9.429, -3.81], [0.0, 4.041, -3.81], [-1.905, 8.082, -3.81], [-5.715, 8.082, -3.81], [-1.905, 2.694, -3.81], [-1.905, 6.735, -1.905], [-5.715, 6.735, -1.905], [-1.905, 1.347, -1.905], [-3.81, 5.388, -1.905], [-3.81, 10.776, -1.905], [0.0, 5.388, -1.905], [-3.81, 4.041, 0.0], [-3.81, 9.429, 0.0], [0.0, 4.041, 0.0], [-1.905, 8.082, 0.0], [-5.715, 8.082, 0.0], [-1.905, 2.694, 0.0], [-1.905, 6.735, 1.905], [-5.715, 6.735, 1.905], [-1.905, 1.347, 1.905], [-3.81, 5.388, 1.905], [-7.62, 5.388, 1.905], [0.0, 5.388, 1.905], [-3.81, 4.041, 3.81], [-3.81, 9.429, 3.81], [0.0, 4.041, 3.81], [-1.905, 8.082, 3.81], [-5.715, 8.082, 3.81], [-1.905, 2.694, 3.81], [-1.898, 6.734, 5.698], [-5.714, 6.743, 5.725], [-1.919, 1.339, 5.711], [-3.806, 5.396, 5.709], [-7.625, 5.398, 5.713], [-0.006, 5.368, 5.729], [-0.028, 4.008, 7.628], [-3.802, 9.443, 7.621], [-3.8, 4.068, 7.62], [-1.892, 8.116, 7.566], [-5.713, 8.095, 7.63], [-1.933, 2.665, 7.634], [-3.75, 5.461, 9.506], [-3.788, 10.806, 9.519], [-0.101, 5.325, 9.566], [1.858, 6.616, 9.479], [-1.892, 6.809, 9.468], [-5.69, 6.76, 9.566], [1.865, 2.915, 11.28], [-3.692, 3.988, 11.301], [-0.16, 3.969, 11.452], [-1.846, 8.124, 11.412], [-3.766, 9.526, 11.468], [-1.941, 2.394, 11.464], [-1.419, 6.59, 13.217], [-2.991, 4.69, 13.454], [1.768, 2.854, 13.755], [3.109, 4.927, 13.77], [1.379, 6.918, 13.801], [-0.165, 3.997, 14.289], [-5.018, 5.372, 14.466], [-2.813, 7.883, 14.659], [-2.183, 3.385, 15.656], [-0.304, 6.119, 15.67], [-3.12, 10.092, 15.866], [-5.047, 7.462, 15.902], [-0.031, 1.854, 16.5], [-2.851, 5.86, 16.55], [-0.934, 8.6, 16.54], [1.879, 4.573, 16.592], [-5.478, 5.734, 17.772], [-0.721, 4.378, 17.635], [-3.546, 8.397, 17.784], [1.183, 7.074, 17.613], [-3.258, 4.145, 18.674], [1.468, 2.821, 18.677], [-1.33, 6.83, 18.7], [3.413, 5.506, 18.683], [-1.027, 2.564, 19.687], [-3.83, 6.57, 19.748], [0.881, 5.268, 19.706], [-1.929, 9.276, 19.762], [-6.549, 6.474, 20.716], [-1.771, 5.121, 20.7], [-4.632, 9.169, 20.692], [0.141, 7.81, 20.69], [-4.27, 4.862, 21.78], [0.493, 3.514, 21.716], [-2.388, 7.581, 21.764], [2.372, 6.234, 21.672], [-2.061, 3.296, 22.719], [-4.898, 7.335, 22.739], [-0.187, 5.999, 22.699], [-3.001, 10.054, 22.772]]}}, {"contact_face": "(101)", "contact_strains_percent": [-0.4, -6.4], "area_angstrom2": 82.1, "formula": "Ge56S60W24Zn60", "electron_barrier_eV": 1.62, "hole_barrier_eV": 1.74, "interface_energy_J_per_m2": 1.24, "k_mesh": [4, 4, 1], "largest_force_eV_per_angstrom": 0.07, "relaxation_settled": true, "thickest_mixed_layer_angstrom": 0.0, "contact_atoms": 80, "contact_atoms_over_3.6_angstrom_from_the_semiconductors": 61, "structure_from_the_learned_potential": {"lattice_angstrom": [[7.62, 5.388, 0.0], [-7.62, 5.388, 0.0], [-1.146, 0.324, 44.325]], "species": ["Ge", "Ge", "Ge", "Ge", "Ge", "Ge", "W", "W", "W", "W", "W", "W", "Ge", "Ge", "Ge", "Ge", "Ge", "Ge", "Ge", "Ge", "Ge", "Ge", "S", "Zn", "S", "S", "Zn", "S", "Zn", "Zn", "Zn", "Zn", "S", "Zn", "S", "S", "Zn", "S", "S", "S", "S", "S", "Zn", "Zn", "Zn", "Zn", "Zn", "Zn", "Zn", "Zn", "S", "S", "S", "S", "S", "S", "S", "S", "Zn", "Zn", "Zn", "Zn", "S", "S", "S", "S", "Zn", "Zn", "Zn", "Zn", "S", "S", "S", "S", "Zn", "Zn", "Zn", "Zn", "S", "S", "S", "S", "Zn", "Zn", "Zn", "Zn", "S", "S", "S", "S", "Zn", "Zn", "Zn", "Zn", "S", "S", "S", "S", "Zn", "Zn", "Zn", "Zn", "S", "S", "S", "S", "Zn", "Zn", "Zn", "Zn", "S", "S", "S", "S", "Zn", "Zn", "Zn", "Zn", "Zn", "Zn", "Zn", "Zn", "S", "S", "S", "S", "S", "S", "S", "S", "Zn", "Zn", "Zn", "Zn", "Zn", "Zn", "Zn", "S", "S", "S", "Zn", "S", "Ge", "Ge", "Ge", "Ge", "Ge", "Ge", "Ge", "Ge", "Ge", "Ge", "W", "W", "W", "W", "W", "W", "Ge", "Ge", "Ge", "Ge", "Ge", "Ge", "Ge", "Ge", "Ge", "Ge", "Ge", "Ge", "W", "W", "W", "W", "W", "W", "Ge", "Ge", "Ge", "Ge", "Ge", "Ge", "Ge", "Ge", "Ge", "Ge", "Ge", "Ge", "W", "W", "W", "W", "W", "W", "Ge", "Ge", "Ge", "Ge", "Ge", "Ge"], "cartesian_positions_angstrom": [[0.134, 8.96, -18.574], [-2.405, 7.182, -18.554], [-4.957, 5.358, -18.476], [3.873, 6.207, -18.415], [-1.042, 2.71, -18.369], [1.409, 4.427, -18.17], [1.534, 6.971, -17.681], [2.91, 2.385, -17.551], [-3.514, 3.293, -17.56], [0.292, 0.566, -17.559], [-1.026, 5.159, -17.544], [5.448, 4.204, -17.55], [5.56, 6.585, -16.444], [-0.75, 7.524, -16.455], [1.818, 9.231, -16.431], [-3.324, 5.911, -16.386], [1.157, 2.126, -15.686], [3.722, 3.983, -15.624], [1.852, 5.796, -15.47], [-0.424, 9.87, -15.398], [-0.094, 4.174, -15.286], [-2.592, 3.857, -15.2], [-5.736, 6.636, -13.504], [-3.599, 5.491, -13.465], [5.647, 6.724, -13.373], [-1.811, 6.945, -13.393], [3.851, 5.27, -13.331], [2.0, 6.76, -13.282], [-0.099, 10.796, -13.149], [-0.018, 5.538, -13.16], [1.882, 2.65, -11.55], [-1.952, 2.683, -11.479], [-3.777, 4.145, -11.502], [-1.898, 8.056, -11.41], [3.792, 3.978, -11.422], [-0.012, 4.005, -11.426], [1.966, 8.202, -11.384], [0.004, 9.425, -11.337], [-5.715, 6.749, -9.579], [1.915, 6.746, -9.554], [5.693, 6.744, -9.544], [-1.883, 6.726, -9.503], [3.802, 5.373, -9.54], [-3.801, 5.409, -9.536], [0.015, 5.368, -9.522], [-0.005, 10.81, -9.469], [1.912, 2.692, -7.646], [-1.912, 2.699, -7.629], [1.907, 8.082, -7.625], [-1.9, 8.085, -7.608], [-3.814, 4.051, -7.636], [3.813, 4.043, -7.625], [0.005, 4.036, -7.615], [0.003, 9.434, -7.595], [1.906, 6.736, -5.721], [-1.905, 6.731, -5.711], [-1.906, 1.353, -5.722], [1.908, 1.354, -5.728], [-3.813, 5.386, -5.714], [0.003, 0.011, -5.698], [0.003, 5.387, -5.71], [3.811, 5.387, -5.713], [-3.81, 4.041, -3.81], [0.0, 9.429, -3.81], [0.0, 4.041, -3.81], [3.81, 4.041, -3.81], [-1.905, 8.082, -3.81], [1.905, 2.694, -3.81], [1.905, 8.082, -3.81], [-1.905, 2.694, -3.81], [-1.905, 6.735, -1.905], [1.905, 1.347, -1.905], [1.905, 6.735, -1.905], [-1.905, 1.347, -1.905], [0.0, 0.0, -1.905], [3.81, 5.388, -1.905], [-3.81, 5.388, -1.905], [0.0, 5.388, -1.905], [0.0, 9.429, 0.0], [3.81, 4.041, 0.0], [-3.81, 4.041, 0.0], [0.0, 4.041, 0.0], [1.905, 2.694, 0.0], [-1.905, 2.694, 0.0], [-1.905, 8.082, 0.0], [1.905, 8.082, 0.0], [1.905, 1.347, 1.905], [-1.905, 1.347, 1.905], [-1.905, 6.735, 1.905], [1.905, 6.735, 1.905], [3.81, 5.388, 1.905], [0.0, 5.388, 1.905], [-7.62, 5.388, 1.905], [-3.81, 5.388, 1.905], [3.81, 4.041, 3.81], [0.0, 4.041, 3.81], [0.0, 9.429, 3.81], [-3.81, 4.041, 3.81], [-1.905, 2.694, 3.81], [1.905, 8.082, 3.81], [1.905, 2.694, 3.81], [-1.905, 8.082, 3.81], [-1.908, 1.347, 5.719], [1.904, 6.737, 5.716], [1.904, 1.345, 5.716], [-1.906, 6.738, 5.722], [-0.002, 5.39, 5.708], [-3.809, 5.388, 5.712], [3.808, 5.386, 5.712], [-0.003, -0.001, 5.713], [-0.003, 4.037, 7.608], [-3.811, 4.044, 7.62], [3.807, 4.038, 7.619], [-0.006, 9.43, 7.622], [1.903, 8.084, 7.623], [1.901, 2.69, 7.624], [-1.909, 2.692, 7.626], [-1.908, 8.079, 7.636], [0.002, 5.39, 9.502], [-3.817, 5.391, 9.524], [3.809, 5.387, 9.521], [-0.015, 10.768, 9.53], [1.902, 6.735, 9.529], [-5.724, 6.729, 9.534], [-1.904, 6.735, 9.556], [5.705, 6.744, 9.55], [0.0, 4.01, 11.385], [3.843, 4.019, 11.415], [-3.857, 4.053, 11.435], [-0.014, 9.458, 11.459], [-1.947, 2.752, 11.424], [1.931, 2.688, 11.438], [1.875, 8.052, 11.46], [-1.886, 8.044, 11.498], [0.11, 5.287, 13.305], [3.784, 5.327, 13.32], [-7.477, 5.516, 13.34], [5.74, 6.776, 13.35], [-1.915, 6.558, 13.376], [1.905, 6.712, 13.355], [-3.968, 5.299, 13.411], [-5.645, 6.91, 13.44], [0.597, 8.985, 14.902], [0.864, 3.789, 15.267], [-1.639, 7.9, 15.325], [-4.419, 3.872, 15.414], [4.878, 7.385, 15.477], [4.26, 4.376, 15.537], [7.403, 5.522, 16.218], [-1.52, 4.411, 16.304], [-5.148, 7.126, 16.348], [1.12, 6.238, 16.379], [0.082, 2.38, 17.446], [1.348, 8.638, 17.43], [2.554, 4.158, 17.447], [5.194, 5.916, 17.514], [-1.183, 6.725, 17.557], [-3.725, 5.139, 17.548], [-1.055, 9.225, 18.218], [2.862, 6.661, 18.252], [-3.492, 7.584, 18.337], [-2.331, 2.965, 18.372], [-6.128, 5.679, 18.388], [0.255, 4.79, 18.47], [0.446, 7.258, 19.504], [4.218, 4.557, 19.483], [-4.646, 3.657, 19.474], [-0.841, 0.932, 19.504], [-2.133, 5.427, 19.575], [1.704, 2.737, 19.477], [4.427, 6.972, 20.568], [0.62, 9.664, 20.527], [-0.656, 3.361, 20.544], [-4.47, 6.086, 20.555], [1.898, 5.171, 20.551], [-1.926, 7.861, 20.558], [5.89, 4.896, 21.584], [2.088, 7.585, 21.603], [0.806, 1.315, 21.598], [-3.0, 3.987, 21.632], [3.346, 3.107, 21.597], [-0.451, 5.792, 21.613], [-0.317, 8.28, 22.614], [3.506, 5.579, 22.638], [-5.392, 4.691, 22.602], [-1.576, 1.985, 22.644], [-2.854, 6.484, 22.627], [0.958, 3.788, 22.64], [3.7, 7.992, 23.705], [-0.115, 10.709, 23.67], [-1.391, 4.405, 23.695], [-5.196, 7.1, 23.671], [1.162, 6.205, 23.667], [-2.668, 8.912, 23.671], [5.137, 5.965, 24.747], [1.37, 8.631, 24.668], [0.091, 2.38, 24.778], [-3.745, 5.001, 24.749], [2.577, 4.159, 24.766], [-1.179, 6.781, 24.7]]}, "structure_relaxed_in_r2scan": {"lattice_angstrom": [[7.62, 5.388, 0.0], [-7.62, 5.388, 0.0], [-1.135, 0.331, 44.375]], "species": ["Ge", "Ge", "Ge", "Ge", "Ge", "Ge", "W", "W", "W", "W", "W", "W", "Ge", "Ge", "Ge", "Ge", "Ge", "Ge", "Ge", "Ge", "Ge", "Ge", "S", "Zn", "S", "S", "Zn", "S", "Zn", "Zn", "Zn", "Zn", "S", "Zn", "S", "S", "Zn", "S", "S", "S", "S", "S", "Zn", "Zn", "Zn", "Zn", "Zn", "Zn", "Zn", "Zn", "S", "S", "S", "S", "S", "S", "S", "S", "Zn", "Zn", "Zn", "Zn", "S", "S", "S", "S", "Zn", "Zn", "Zn", "Zn", "S", "S", "S", "S", "Zn", "Zn", "Zn", "Zn", "S", "S", "S", "S", "Zn", "Zn", "Zn", "Zn", "S", "S", "S", "S", "Zn", "Zn", "Zn", "Zn", "S", "S", "S", "S", "Zn", "Zn", "Zn", "Zn", "S", "S", "S", "S", "Zn", "Zn", "Zn", "Zn", "S", "S", "S", "S", "Zn", "Zn", "Zn", "Zn", "Zn", "Zn", "Zn", "Zn", "S", "S", "S", "S", "S", "S", "S", "S", "Zn", "Zn", "Zn", "Zn", "Zn", "Zn", "Zn", "S", "S", "S", "Zn", "S", "Ge", "Ge", "Ge", "Ge", "Ge", "Ge", "Ge", "Ge", "Ge", "Ge", "W", "W", "W", "W", "W", "W", "Ge", "Ge", "Ge", "Ge", "Ge", "Ge", "Ge", "Ge", "Ge", "Ge", "Ge", "Ge", "W", "W", "W", "W", "W", "W", "Ge", "Ge", "Ge", "Ge", "Ge", "Ge", "Ge", "Ge", "Ge", "Ge", "Ge", "Ge", "W", "W", "W", "W", "W", "W", "Ge", "Ge", "Ge", "Ge", "Ge", "Ge"], "cartesian_positions_angstrom": [[0.157, 8.966, -18.558], [-2.405, 7.186, -18.557], [-4.974, 5.332, -18.461], [3.896, 6.218, -18.452], [-1.044, 2.717, -18.391], [1.38, 4.424, -18.188], [1.56, 6.948, -17.722], [2.911, 2.359, -17.56], [-3.488, 3.256, -17.548], [0.283, 0.578, -17.579], [-1.044, 5.154, -17.498], [5.484, 4.188, -17.482], [5.574, 6.575, -16.426], [-0.706, 7.498, -16.466], [1.914, 9.107, -16.359], [-3.31, 5.904, -16.354], [1.154, 2.151, -15.678], [3.689, 3.966, -15.633], [1.806, 5.821, -15.468], [-0.24, 9.903, -15.416], [-0.091, 4.17, -15.234], [-2.572, 3.867, -15.151], [-5.751, 6.67, -13.472], [-3.6, 5.571, -13.476], [5.609, 6.694, -13.413], [-1.796, 7.006, -13.368], [3.846, 5.195, -13.326], [1.979, 6.695, -13.264], [-0.114, 10.781, -13.164], [-0.076, 5.522, -13.112], [1.868, 2.654, -11.526], [-1.974, 2.674, -11.512], [-3.784, 4.153, -11.539], [-1.89, 8.07, -11.37], [3.784, 3.964, -11.387], [-0.035, 3.989, -11.392], [1.955, 8.21, -11.417], [0.004, 9.442, -11.328], [-5.716, 6.744, -9.561], [1.905, 6.757, -9.568], [5.684, 6.749, -9.558], [-1.89, 6.72, -9.484], [3.792, 5.386, -9.535], [-3.806, 5.399, -9.554], [0.01, 5.373, -9.51], [-0.011, 10.82, -9.465], [1.914, 2.692, -7.641], [-1.916, 2.699, -7.642], [1.9, 8.081, -7.636], [-1.906, 8.087, -7.601], [-3.819, 4.048, -7.645], [3.81, 4.048, -7.621], [0.005, 4.032, -7.61], [-0.004, 9.436, -7.596], [1.904, 6.74, -5.724], [-1.907, 6.73, -5.707], [-1.908, 1.357, -5.725], [1.909, 1.352, -5.724], [-3.814, 5.382, -5.723], [-0.0, 0.013, -5.702], [0.002, 5.388, -5.713], [3.809, 5.392, -5.714], [-3.81, 4.041, -3.81], [0.0, 9.429, -3.81], [0.0, 4.041, -3.81], [3.81, 4.041, -3.81], [-1.905, 8.082, -3.81], [1.905, 2.694, -3.81], [1.905, 8.082, -3.81], [-1.905, 2.694, -3.81], [-1.905, 6.735, -1.905], [1.905, 1.347, -1.905], [1.905, 6.735, -1.905], [-1.905, 1.347, -1.905], [0.0, 0.0, -1.905], [3.81, 5.388, -1.905], [-3.81, 5.388, -1.905], [0.0, 5.388, -1.905], [0.0, 9.429, 0.0], [3.81, 4.041, 0.0], [-3.81, 4.041, 0.0], [0.0, 4.041, 0.0], [1.905, 2.694, 0.0], [-1.905, 2.694, 0.0], [-1.905, 8.082, 0.0], [1.905, 8.082, 0.0], [1.905, 1.347, 1.905], [-1.905, 1.347, 1.905], [-1.905, 6.735, 1.905], [1.905, 6.735, 1.905], [3.81, 5.388, 1.905], [0.0, 5.388, 1.905], [-7.62, 5.388, 1.905], [-3.81, 5.388, 1.905], [3.81, 4.041, 3.81], [0.0, 4.041, 3.81], [0.0, 9.429, 3.81], [-3.81, 4.041, 3.81], [-1.905, 2.694, 3.81], [1.905, 8.082, 3.81], [1.905, 2.694, 3.81], [-1.905, 8.082, 3.81], [-1.91, 1.348, 5.714], [1.902, 6.742, 5.716], [1.9, 1.345, 5.712], [-1.91, 6.74, 5.72], [-0.004, 5.396, 5.706], [-3.812, 5.39, 5.714], [3.804, 5.39, 5.712], [-0.006, 0.0, 5.715], [-0.008, 4.043, 7.6], [-3.816, 4.048, 7.621], [3.799, 4.042, 7.612], [-0.012, 9.431, 7.621], [1.898, 8.09, 7.624], [1.895, 2.694, 7.616], [-1.913, 2.699, 7.616], [-1.917, 8.083, 7.632], [-0.005, 5.402, 9.49], [-3.828, 5.397, 9.525], [3.801, 5.399, 9.509], [-0.024, 10.777, 9.525], [1.893, 6.744, 9.526], [-5.732, 6.733, 9.519], [-1.913, 6.739, 9.544], [5.695, 6.751, 9.527], [-0.018, 4.005, 11.348], [3.834, 4.032, 11.391], [-3.885, 4.059, 11.437], [-0.024, 9.473, 11.457], [-1.971, 2.76, 11.402], [1.924, 2.71, 11.406], [1.85, 8.049, 11.471], [-1.896, 8.062, 11.48], [0.089, 5.242, 13.284], [3.754, 5.315, 13.315], [-7.518, 5.561, 13.329], [5.69, 6.801, 13.308], [-1.931, 6.554, 13.341], [1.867, 6.682, 13.349], [-4.027, 5.333, 13.393], [-5.678, 6.975, 13.425], [0.55, 9.026, 14.896], [0.736, 3.715, 15.273], [-1.674, 7.864, 15.282], [-4.532, 3.862, 15.39], [4.87, 7.504, 15.442], [4.286, 4.35, 15.494], [7.399, 5.555, 16.189], [-1.612, 4.382, 16.258], [-5.097, 7.158, 16.354], [1.132, 6.266, 16.385], [0.147, 2.368, 17.46], [1.377, 8.66, 17.427], [2.559, 4.174, 17.43], [5.204, 5.929, 17.497], [-1.183, 6.694, 17.522], [-3.743, 5.153, 17.531], [-1.03, 9.206, 18.166], [2.877, 6.633, 18.308], [-3.479, 7.552, 18.397], [-2.28, 2.955, 18.366], [-6.121, 5.675, 18.412], [0.27, 4.772, 18.459], [0.454, 7.258, 19.486], [4.253, 4.556, 19.475], [-4.634, 3.649, 19.469], [-0.832, 0.937, 19.509], [-2.111, 5.42, 19.568], [1.728, 2.747, 19.501], [4.445, 6.968, 20.592], [0.647, 9.658, 20.562], [-0.635, 3.356, 20.578], [-4.447, 6.076, 20.556], [1.923, 5.171, 20.563], [-1.909, 7.855, 20.579], [5.912, 4.89, 21.592], [2.101, 7.583, 21.62], [0.826, 1.309, 21.617], [-2.981, 3.978, 21.639], [3.365, 3.103, 21.62], [-0.425, 5.787, 21.619], [-0.298, 8.275, 22.661], [3.529, 5.574, 22.666], [-5.367, 4.691, 22.644], [-1.549, 1.977, 22.681], [-2.829, 6.477, 22.66], [0.989, 3.786, 22.69], [3.725, 7.988, 23.749], [-0.092, 10.7, 23.686], [-1.366, 4.395, 23.714], [-5.171, 7.092, 23.698], [1.188, 6.198, 23.692], [-2.648, 8.914, 23.698], [5.165, 5.95, 24.792], [1.397, 8.627, 24.71], [0.118, 2.349, 24.813], [-3.717, 5.007, 24.807], [2.616, 4.142, 24.828], [-1.166, 6.77, 24.753]]}}, {"contact_face": "(001)", "contact_strains_percent": [-0.7, -6.4], "area_angstrom2": 61.6, "formula": "Ge39S46W18Zn45", "electron_barrier_eV": 1.31, "hole_barrier_eV": 2.05, "interface_energy_J_per_m2": 1.42, "rough_electron_barriers_at_the_semiconductors_upper_and_lower_faces_from_the_field_in_its_middle_eV": [1.21, 1.42], "k_mesh": [4, 4, 1], "largest_force_eV_per_angstrom": 0.073, "relaxation_settled": true, "thickest_mixed_layer_angstrom": 0.2, "contact_atoms": 57, "contact_atoms_over_3.6_angstrom_from_the_semiconductors": 45, "structure_from_the_learned_potential": {"lattice_angstrom": [[3.81, 5.388, 0.0], [-7.62, 5.388, 0.0], [0.329, -0.251, 44.069]], "species": ["W", "W", "W", "W", "W", "W", "Ge", "Ge", "Ge", "Ge", "Ge", "Ge", "Ge", "Ge", "S", "Ge", "S", "Zn", "S", "S", "Zn", "Zn", "Zn", "S", "S", "Zn", "S", "Zn", "S", "S", "S", "Zn", "Zn", "Zn", "Zn", "Zn", "Zn", "S", "S", "S", "S", "S", "S", "Zn", "Zn", "Zn", "S", "S", "S", "Zn", "Zn", "Zn", "S", "S", "S", "Zn", "Zn", "Zn", "S", "S", "S", "Zn", "Zn", "Zn", "S", "S", "S", "Zn", "Zn", "Zn", "S", "S", "S", "Zn", "Zn", "Zn", "S", "S", "S", "Zn", "Zn", "Zn", "S", "S", "S", "Zn", "Zn", "Zn", "Zn", "Zn", "Zn", "S", "S", "S", "S", "Zn", "S", "Zn", "S", "Zn", "Zn", "Zn", "S", "S", "S", "Zn", "Ge", "Ge", "Ge", "Ge", "Ge", "Ge", "W", "W", "W", "W", "W", "W", "Ge", "Ge", "Ge", "Ge", "Ge", "Ge", "Ge", "Ge", "Ge", "Ge", "Ge", "Ge", "W", "W", "W", "W", "W", "W", "Ge", "Ge", "Ge", "Ge", "Ge", "Ge", "Ge", "Ge", "Ge", "Ge", "Ge", "Ge"], "cartesian_positions_angstrom": [[-3.158, 8.736, -18.761], [-0.607, 6.937, -18.746], [1.917, 5.159, -18.724], [0.012, 2.442, -18.693], [-2.516, 4.263, -18.709], [-5.055, 6.042, -18.65], [-0.293, 4.683, -17.302], [-4.741, 3.74, -17.253], [-2.816, 6.485, -17.233], [-5.369, 8.318, -17.21], [-7.284, 5.591, -17.178], [-2.228, 2.065, -17.159], [-2.217, 7.986, -15.353], [-4.23, 9.441, -15.296], [-0.223, 4.043, -15.059], [-2.42, 3.264, -14.882], [-5.626, 6.623, -13.561], [-3.772, 5.223, -13.403], [-1.953, 6.781, -13.289], [1.864, 6.875, -13.308], [-3.8, 10.886, -13.312], [-0.014, 5.498, -13.261], [-5.678, 7.95, -11.626], [0.056, 4.029, -11.452], [-3.866, 9.454, -11.459], [-1.949, 8.15, -11.377], [-3.811, 4.04, -11.394], [-1.887, 2.745, -11.334], [-5.726, 6.75, -9.588], [-1.9, 6.735, -9.532], [1.913, 6.738, -9.497], [0.017, 5.377, -9.532], [-3.807, 10.768, -9.522], [-3.828, 5.418, -9.504], [-5.718, 8.078, -7.653], [-1.9, 8.081, -7.614], [-1.906, 2.707, -7.596], [0.002, 4.047, -7.622], [-3.813, 4.051, -7.616], [-3.808, 9.423, -7.624], [-1.904, 6.734, -5.716], [-5.718, 6.743, -5.733], [-1.902, 1.344, -5.711], [-3.815, 5.394, -5.704], [-7.616, 5.385, -5.712], [0.002, 5.388, -5.707], [-3.81, 4.041, -3.81], [-3.81, 9.429, -3.81], [0.0, 4.041, -3.81], [-1.905, 8.082, -3.81], [-5.715, 8.082, -3.81], [-1.905, 2.694, -3.81], [-1.905, 6.735, -1.905], [-5.715, 6.735, -1.905], [-1.905, 1.347, -1.905], [-3.81, 5.388, -1.905], [-3.81, 10.776, -1.905], [0.0, 5.388, -1.905], [-3.81, 4.041, 0.0], [-3.81, 9.429, 0.0], [0.0, 4.041, 0.0], [-1.905, 8.082, 0.0], [-5.715, 8.082, 0.0], [-1.905, 2.694, 0.0], [-1.905, 6.735, 1.905], [-5.715, 6.735, 1.905], [-1.905, 1.347, 1.905], [-3.81, 5.388, 1.905], [-7.62, 5.388, 1.905], [0.0, 5.388, 1.905], [-3.81, 4.041, 3.81], [-3.81, 9.429, 3.81], [0.0, 4.041, 3.81], [-1.905, 8.082, 3.81], [-5.715, 8.082, 3.81], [-1.905, 2.694, 3.81], [-1.915, 6.731, 5.727], [-5.708, 6.738, 5.715], [-1.903, 1.346, 5.721], [-3.814, 5.375, 5.716], [-7.614, 5.392, 5.706], [-0.004, 5.393, 5.702], [-0.001, 4.046, 7.61], [-3.825, 4.009, 7.618], [-3.795, 9.45, 7.63], [-5.701, 8.105, 7.598], [-1.901, 2.688, 7.626], [-1.924, 8.055, 7.647], [-0.007, 5.405, 9.499], [-3.766, 10.823, 9.514], [-3.851, 5.327, 9.532], [-5.674, 6.778, 9.515], [1.913, 6.736, 9.551], [-1.955, 6.687, 9.565], [0.023, 4.03, 11.377], [-5.615, 8.203, 11.355], [-3.901, 3.91, 11.407], [-1.907, 2.734, 11.434], [-3.721, 9.545, 11.47], [-2.0, 7.969, 11.516], [-7.453, 5.61, 13.286], [0.032, 5.272, 13.311], [-5.51, 6.97, 13.29], [-2.046, 6.4, 13.358], [1.908, 6.756, 13.373], [-4.056, 5.083, 13.39], [-4.411, 3.652, 15.529], [0.046, 4.412, 15.604], [-6.971, 5.267, 15.653], [-5.122, 7.949, 15.686], [-2.418, 6.289, 15.738], [-1.873, 1.747, 15.744], [-2.186, 4.012, 17.142], [-2.828, 8.479, 17.148], [-0.266, 6.711, 17.161], [0.337, 2.191, 17.166], [-4.724, 5.796, 17.17], [2.24, 4.888, 17.178], [-4.414, 3.548, 18.396], [0.026, 4.449, 18.414], [-6.951, 5.34, 18.422], [-5.047, 8.04, 18.446], [-2.504, 6.243, 18.461], [-1.87, 1.755, 18.467], [-2.191, 3.999, 19.888], [0.353, 2.203, 19.891], [-4.734, 5.786, 19.89], [-0.284, 6.694, 19.89], [2.253, 4.893, 19.892], [-2.818, 8.494, 19.887], [-4.413, 3.553, 21.259], [-1.872, 1.756, 21.253], [-6.954, 5.347, 21.257], [-2.511, 6.245, 21.249], [0.03, 4.447, 21.262], [-5.049, 8.038, 21.252], [-2.193, 3.997, 22.613], [0.351, 2.192, 22.619], [-4.734, 5.797, 22.62], [-0.283, 6.696, 22.613], [2.262, 4.895, 22.619], [-2.828, 8.489, 22.611], [-4.406, 3.56, 24.066], [-1.862, 1.762, 24.082], [-6.947, 5.349, 24.097], [-2.513, 6.242, 24.064], [0.031, 4.434, 24.036], [-5.06, 8.032, 24.09]]}, "structure_relaxed_in_r2scan": {"lattice_angstrom": [[3.81, 5.388, 0.0], [-7.62, 5.388, 0.0], [0.321, -0.197, 44.171]], "species": ["W", "W", "W", "W", "W", "W", "Ge", "Ge", "Ge", "Ge", "Ge", "Ge", "Ge", "Ge", "S", "Ge", "S", "Zn", "S", "S", "Zn", "Zn", "Zn", "S", "S", "Zn", "S", "Zn", "S", "S", "S", "Zn", "Zn", "Zn", "Zn", "Zn", "Zn", "S", "S", "S", "S", "S", "S", "Zn", "Zn", "Zn", "S", "S", "S", "Zn", "Zn", "Zn", "S", "S", "S", "Zn", "Zn", "Zn", "S", "S", "S", "Zn", "Zn", "Zn", "S", "S", "S", "Zn", "Zn", "Zn", "S", "S", "S", "Zn", "Zn", "Zn", "S", "S", "S", "Zn", "Zn", "Zn", "S", "S", "S", "Zn", "Zn", "Zn", "Zn", "Zn", "Zn", "S", "S", "S", "S", "Zn", "S", "Zn", "S", "Zn", "Zn", "Zn", "S", "S", "S", "Zn", "Ge", "Ge", "Ge", "Ge", "Ge", "Ge", "W", "W", "W", "W", "W", "W", "Ge", "Ge", "Ge", "Ge", "Ge", "Ge", "Ge", "Ge", "Ge", "Ge", "Ge", "Ge", "W", "W", "W", "W", "W", "W", "Ge", "Ge", "Ge", "Ge", "Ge", "Ge", "Ge", "Ge", "Ge", "Ge", "Ge", "Ge"], "cartesian_positions_angstrom": [[-3.137, 8.674, -18.852], [-0.569, 6.86, -18.764], [1.923, 5.101, -18.815], [0.004, 2.365, -18.712], [-2.528, 4.258, -18.759], [-5.063, 6.034, -18.568], [-0.313, 4.609, -17.346], [-4.723, 3.714, -17.305], [-2.812, 6.448, -17.264], [-5.322, 8.345, -17.237], [-7.33, 5.479, -17.245], [-2.197, 2.106, -17.167], [-2.216, 7.961, -15.404], [-4.224, 9.445, -15.292], [-0.217, 4.059, -15.087], [-2.43, 3.315, -14.897], [-5.65, 6.633, -13.516], [-3.777, 5.313, -13.289], [-1.94, 6.817, -13.281], [1.874, 6.895, -13.328], [-3.81, 10.844, -13.303], [-0.002, 5.524, -13.289], [-5.693, 7.96, -11.606], [0.05, 4.053, -11.465], [-3.873, 9.451, -11.414], [-1.953, 8.168, -11.364], [-3.804, 4.04, -11.357], [-1.878, 2.741, -11.354], [-5.731, 6.752, -9.563], [-1.895, 6.738, -9.521], [1.913, 6.746, -9.496], [0.021, 5.381, -9.543], [-3.811, 10.774, -9.505], [-3.826, 5.429, -9.489], [-5.72, 8.082, -7.648], [-1.898, 8.081, -7.612], [-1.906, 2.709, -7.601], [0.001, 4.051, -7.624], [-3.812, 4.052, -7.606], [-3.807, 9.422, -7.61], [-1.903, 6.734, -5.709], [-5.718, 6.744, -5.724], [-1.903, 1.348, -5.709], [-3.816, 5.397, -5.706], [-7.617, 5.389, -5.714], [0.003, 5.389, -5.715], [-3.81, 4.041, -3.81], [-3.81, 9.429, -3.81], [0.0, 4.041, -3.81], [-1.905, 8.082, -3.81], [-5.715, 8.082, -3.81], [-1.905, 2.694, -3.81], [-1.905, 6.735, -1.905], [-5.715, 6.735, -1.905], [-1.905, 1.347, -1.905], [-3.81, 5.388, -1.905], [-3.81, 10.776, -1.905], [0.0, 5.388, -1.905], [-3.81, 4.041, 0.0], [-3.81, 9.429, 0.0], [0.0, 4.041, 0.0], [-1.905, 8.082, 0.0], [-5.715, 8.082, 0.0], [-1.905, 2.694, 0.0], [-1.905, 6.735, 1.905], [-5.715, 6.735, 1.905], [-1.905, 1.347, 1.905], [-3.81, 5.388, 1.905], [-7.62, 5.388, 1.905], [0.0, 5.388, 1.905], [-3.81, 4.041, 3.81], [-3.81, 9.429, 3.81], [0.0, 4.041, 3.81], [-1.905, 8.082, 3.81], [-5.715, 8.082, 3.81], [-1.905, 2.694, 3.81], [-1.914, 6.732, 5.724], [-5.707, 6.741, 5.714], [-1.901, 1.346, 5.718], [-3.813, 5.377, 5.717], [-7.612, 5.392, 5.712], [-0.003, 5.394, 5.707], [0.001, 4.049, 7.611], [-3.822, 4.008, 7.61], [-3.792, 9.455, 7.635], [-5.698, 8.111, 7.597], [-1.897, 2.688, 7.626], [-1.924, 8.056, 7.647], [-0.003, 5.409, 9.504], [-3.755, 10.824, 9.527], [-3.847, 5.332, 9.519], [-5.667, 6.786, 9.509], [1.92, 6.732, 9.542], [-1.952, 6.687, 9.555], [0.025, 4.028, 11.375], [-5.607, 8.218, 11.349], [-3.898, 3.893, 11.365], [-1.902, 2.724, 11.434], [-3.708, 9.557, 11.486], [-2.005, 7.96, 11.521], [-7.428, 5.661, 13.294], [0.03, 5.262, 13.32], [-5.482, 6.971, 13.257], [-2.046, 6.382, 13.331], [1.909, 6.742, 13.348], [-4.059, 5.068, 13.336], [-4.431, 3.702, 15.474], [0.042, 4.399, 15.594], [-6.955, 5.242, 15.647], [-5.118, 7.939, 15.658], [-2.434, 6.282, 15.729], [-1.896, 1.752, 15.726], [-2.197, 4.005, 17.1], [-2.839, 8.472, 17.074], [-0.277, 6.722, 17.139], [0.336, 2.216, 17.118], [-4.732, 5.798, 17.17], [2.242, 4.877, 17.134], [-4.429, 3.549, 18.379], [0.021, 4.466, 18.397], [-6.953, 5.343, 18.404], [-5.054, 8.042, 18.424], [-2.507, 6.237, 18.448], [-1.872, 1.748, 18.443], [-2.197, 3.996, 19.902], [0.347, 2.206, 19.902], [-4.738, 5.791, 19.909], [-0.288, 6.7, 19.908], [2.246, 4.897, 19.907], [-2.828, 8.493, 19.906], [-4.411, 3.558, 21.266], [-1.881, 1.754, 21.269], [-6.962, 5.346, 21.263], [-2.508, 6.247, 21.267], [0.032, 4.449, 21.267], [-5.057, 8.033, 21.267], [-2.192, 3.997, 22.62], [0.348, 2.196, 22.622], [-4.736, 5.799, 22.615], [-0.287, 6.697, 22.633], [2.259, 4.902, 22.634], [-2.836, 8.496, 22.621], [-4.407, 3.573, 24.123], [-1.856, 1.778, 24.136], [-6.944, 5.346, 24.13], [-2.524, 6.251, 24.109], [0.018, 4.415, 24.079], [-5.064, 8.033, 24.13]]}}], "notes_on_the_results": {"notes": ["the search could add or remove atoms at the chemical potentials given, as if from a reservoir, and the interface energy includes what that gained; had the two crystals been their only source, with pure elements left over, the same cells would give 1.41 J/m², or less if those elements reacted in turn", "the calculated gap is 0.2 to 0.4 eV narrower than the measured one"]}, "run_times": ["structure search with the learned potential PET-MAD, 6 runs (95 to 200 atoms): 427 to 1,033 s each on 16 vCPUs (AMD EPYC).", "r²SCAN relaxation in our DFT code, 3 runs (133 to 200 atoms): 175 to 1,249 s each on 16 vCPUs (AMD EPYC, Intel Xeon).", "r²SCAN single point in our DFT code (133 atoms): 1,364 s on 16 vCPUs (Intel Xeon).", "r²SCAN single point in our DFT code (200 atoms): 205 s on 60 vCPUs (AMD EPYC).", "r²SCAN single point in our DFT code (148 atoms): 222 s on 16 vCPUs (AMD EPYC)."]}